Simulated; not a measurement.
{"formula": "HfZrPd2Cu2Al2", "space_group": "P-4m2", "property": "orbital make-up of the electronic states", "method": {"name": "r²SCAN, with Löwdin's projections of the states", "program": "our DFT code", "known_error": "In our tests on 61 crystals, our DFT code and VASP agreed within 0.05 eV on a centre and 1 point on a share nine times in ten, but another choice of orbitals often changes a share by 10 to 60% of itself, and typically moves a centre by 0.1 eV, or by 0.3 for an early metal's d and 0.7 for a metal's p."}, "notes": ["Our DFT code projects the states on free atoms' orbitals, made orthogonal by Löwdin's method, and our own script averages over energy, so counts and shares are approximate.", "A shell's centre is the mean energy of the middle 80% of its filled states, over all its element's atoms, and its marks are the means around their 10% and 90% points. Its count includes its share of the bonds, so a formally empty shell has one too.", "Energies are from the Fermi level, and states are counted down to −12 eV, or −17 for Hf 5d, Zr 4d and Al 3p. A shell may have gaps between its marks, so its centre is a mean and needn't be a level. Weight in a distant band can pull a mark far out, and the centre too.", "Densities of states are of both spins, and are converged to about 5%, except beside narrow peaks and in dips. Those at the Fermi level are averaged over about 0.1 eV, so beside a steep edge they take in its tail.", "The rest of the states lies in shells that aren't named, such as most elements' outer s, or in no orbital, as between the atoms. Most metals' empty p shells aren't projected on, so their neighbours' counts and shares take in part of that weight.", "These states are calculated without spin–orbit coupling, which would split Hf 5d."], "values": {"filled_shells": {"Hf 5d": {"electrons_per_atom": 3.2, "centre_eV": -2.78, "lower_mark_eV": -5.8, "upper_mark_eV": -0.3}, "Zr 4d": {"electrons_per_atom": 3.2, "centre_eV": -2.53, "lower_mark_eV": -5.6, "upper_mark_eV": -0.3}, "Pd 4d": {"electrons_per_atom": 9.2, "centre_eV": -3.92, "lower_mark_eV": -5.2, "upper_mark_eV": -2.2}, "Cu 3d": {"electrons_per_atom": 9.7, "centre_eV": -3.36, "lower_mark_eV": -4.3, "upper_mark_eV": -2.4}, "Al 3p": {"electrons_per_atom": 2.6, "centre_eV": -3.07, "lower_mark_eV": -5.9, "upper_mark_eV": -0.6}}, "states_at_the_fermi_level_per_eV_per_atom": 0.36, "mean_states_per_eV_per_atom_in_ranges_from_the_fermi_level": {"−1.5 to 0 eV": 0.58, "−0.3 to 0 eV": 0.55, "0 to 0.3 eV": 0.26, "0 to 1.5 eV": 0.29}, "shares_at_the_fermi_level_percent": {"Zr 4d": 26, "Hf 5d": 23, "Al 3p": 19, "Pd 4d": 12, "Cu 3d": 10, "the rest": 10}, "states_at_the_fermi_level_per_eV_per_atom_of_its_element": {"Hf 5d": 0.66, "Zr 4d": 0.76, "Pd 4d": 0.17, "Cu 3d": 0.14, "Al 3p": 0.27}}, "structure": {"cell": {"a": 4.456, "c": 6.312}, "sites": [["Hf", "1a", 0, 0, 0], ["Zr", "1c", 0.5, 0.5, 0.5], ["Pd", "2g", 0, 0.5, 0.2457], ["Cu", "2g", 0, 0.5, 0.7548], ["Al", "1b", 0.5, 0.5, 0], ["Al", "1d", 0, 0, 0.5]], "relaxed_in": "r²SCAN", "starting_structure": "a calculated one from the Open Quantum Materials Database"}, "ground_state": {"method": "r²SCAN", "program": "our DFT code", "energy_above_hull_meV_per_atom": 18, "magnetic_order": "none"}, "notes_on_the_results": {"notes": ["Within 1.5 eV of the Fermi level the density of states, per eV and atom and averaged over about 0.1 eV, is highest (0.65) at −1.30 eV. It stays above half of that from −1.88 to +0.03 eV, which reaches beyond those 1.5 eV. Within 1.5 eV of the Fermi level it is lowest (0.17) at +0.40 eV."]}, "run_times": {"this_property": ["Our DFT code, r²SCAN single point with density of states (8 atoms, 384 k-points, 2,475-point k-mesh for the density of states): 27 s on 16 vCPUs (AMD EPYC)."]}}